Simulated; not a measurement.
{"title": "Solution and diffusion of B in amorphous Ti₃₅Al₁₅N₅₀", "host": "amorphous Ti₃₅Al₁₅N₅₀", "guest": "B", "method": "Plane-wave PAW DFT in VASP 6.6.1, as means over periodic cells of 100 to 120 atoms that learned potentials quenched. The learned potential PET-MAD-S 1.6 mapped the guest's sites and hops. r²SCAN chose among them, and relaxed the lowest site and the highest saddle. PBEsol and RPBE are single points on those structures, scaled to their own volumes of the host, and may themselves prefer others. The searches, relaxations and vibrations used 400 eV, the k-point (¼, ¼, ¼), Gaussian smearing of 0.15 eV and, for most elements, cheaper PAW files. The final single points used 500 eV, a shifted 2×2×2 mesh and smearing of 0.1 eV, extrapolated to none, with the files B_GW, N_GW_new, Al, Ti_sv. Atoms were moved without spin. r²SCAN's final run was repeated from starting moments for the glass alone, and for another structure if that or a rough test of its own gained over 0.01 eV. The lower counts, and the other methods have no spin. r²SCAN favours moments, so a few μB in a cell needn't mean that the real glass is magnetic. The potential's own forces on the glass alone were subtracted from it, and we added weak springs against the glass's rearrangements, which it puts too low. Sites and tops were ranked by DFT's single points, less the potential's estimate of their further relaxation, and it also chose the steps of DFT's relaxations. The highest saddle was converged on DFT's forces, has a negative curvature along its mode, and was relaxed to both sides. The energies of the other sites and tops are r²SCAN's single points at structures that the potential relaxed, and so are too high, and can lie over the converged saddle. The chain's neighbours and jumps are all the potential's, and its sample of places is spread evenly over the potential's ranking.", "lab_check": "This sort of case hasn't been checked against measurements. For H in metallic glasses, the same calculation mostly gave barriers that were too high, by 30 to 80%, and too low a D.", "known_errors": "Six cells with H, O or F were repeated in r²SCAN in four ways: on a 3×3×3 mesh, at 600 eV with more exact PAW files, relaxed on the final settings, and in a second program (our DFT code). The activation energy of diffusion moved by at most 0.08 eV or 6%, and the solution energy by at most 0.03 eV or 14% for H, and 0.11 eV or 3% for O and F. The search can err by more. A harder map, from another seed, changed neither energy in three cells with H. In six with O or F it left the solution energy alone, and changed the activation energy by −7 to +3%, or once by −13% through a fall of the glass's own. In three with Cl it moved the solution energy by −0.9 to +0.2 eV (up to 70%), and the activation energy by −8 to +39%. Relaxing four more sites in DFT gave a lower total energy in 2 of 12 cells with O or F, by 8 and 24% of the activation energy, perhaps through falls of the glass's own. No other guest had these tests. They came before a further search, with the guest in each host atom's place, which a cell names if it had it. Between the cells of one glass, the activation energy of diffusion has a standard deviation of about 15%. The solution energy's is 0.06 eV for H in alloys and 0.2 eV in nitrides and carbides (of a typical 0.4 eV), 0.2 to 0.3 eV for N, O and F (about 10%), 0.3 to 0.4 eV for B, C and Cl (35 to 50%), and 0.2, 0.45 and 0.7 eV for He, S and Ar (about 20%). Br's is 0.7 eV, as large as its typical value. A smaller difference between two hosts may be chance.", "the_host": {"cells": "3 periodic cells with no surface, chosen from four or five for a low energy and no strong Bragg peak, though so small a cell can be partly ordered or demixed. Learned potentials quenched them from the melt (NEP89, under 1 GPa, at about 400 K/ps; PET-MAD-S 1.6 at about 200 K/ps), with springs to keep hot anions from pairing. The learned PET-MAD-S 1.6 annealed each briefly and kept whichever of 430 or more local disturbances, swaps of unlike atoms among them, lowered it, and r²SCAN relaxed it to about zero stress, in our DFT code, which also gave its density and modulus. Such a glass can still settle further, and a deposited film can be more porous, less pure or crystalline.", "atoms_in_a_cell": {"Al": 18, "N": 60, "Ti": 42}, "density_g_cm3": 4.16, "rough_bulk_modulus_GPa": 170}, "definitions": "The guest is one added, neutral atom in a cell of fixed size. No atom is taken out, so a slow reaction with the film could end lower. Its solution energy is that of the lowest site found, over the glass and one atom's share of α-rhombohedral B, in the same method. The activation energy of permeation is that of the highest saddle on the lowest chain of hops found that repeats without end, in whichever direction is easiest, from the same zero, and can be negative. That of diffusion is the difference of the two. Both are for a dilute guest that has found the lowest site, with no pores, surfaces or other guests, and none of the three includes vibrations. A chain restores the glass once in each period, so any easier way that leaves it changed, as by trading places with its atoms, is missed. Sites at which the potential shows that the glass has had a fall of its own aren't used. Where DFT still finds that the glass's moves at the site or the saddle lower it without the guest, that energy counts from the lower glass. The guest's own damage can hide such a fall, and none is taken out of the total energies of the chain and the other places. Vibrations are the guest's own, harmonic, with the host held, and at the saddle the two highest count. All three can be real there, since the unstable mode also moves the host. A zero-point term is to be added to its energy. D can be off by several orders of magnitude, and by most when cold. It's the chain's mean squared jump times the quantum harmonic rate from the lowest site over the highest saddle, with no tunnelling, no other sites filled and no other saddles. Its mean over the cells is geometric. A partial volume comes from the rise in pressure and the host's rough bulk modulus, and so does the estimated change at a relaxed volume, which isn't included in any value. Neighbours are at most 15% farther than the nearest atom, or 28% once each distance is divided by the sum of the two covalent radii. atoms_near gives the x, y and z from the guest, in Å, of the atoms within 3.4 Å. Charges are Bader's.", "means_over_the_cells": {"activation_energy_of_permeation_eV": {"r²SCAN": 2.53, "PBEsol": 2.34, "RPBE": 2.36}, "zero-point_terms_eV": {"r²SCAN": {"activation_energy_of_diffusion": -0.03}}, "log10_of_D_in_m²_per_s": {"25 °C": {"r²SCAN": -57.9, "PBEsol": -58.5, "RPBE": -54.4, "spread": 4.1}, "100 °C": {"r²SCAN": -47.6, "PBEsol": -48.1, "RPBE": -44.8, "spread": 3.2}, "400 °C": {"r²SCAN": -29.4, "PBEsol": -29.6, "RPBE": -27.8, "spread": 1.8}}}, "methods_agree_on_the_sign_of": {"solution_energy": true, "activation_energy_of_permeation": true}, "methods'_spread_as_a_%_of_the_activation_energy_of_diffusion": 8, "by_cell": {"cell 1": {"search": "On the potential, 220 starts, 100 shakes of the lower sites and 788 rough paths gave sites at 135 places over 1 Å apart, and 64 saddles. No saddles were found to join 23 of the paths that were refined, which count by their highest points. In its further search for the lowest site, 1590 starts had the guest in a host atom's place, and that atom in a hole beside it.", "activation_energy_of_permeation_eV": {"r²SCAN": 2.31, "PBEsol": 2.32, "RPBE": 2.2}, "r²SCAN": {"lowest_site": {"cell's_moment_μB": {"with_the_guest": 0.0, "glass_alone": 0.0}, "wavenumbers_per_cm": "627, 896, 992", "partial_volume_Å³": -5.2, "estimated_change_at_a_relaxed_volume_eV": -0.03, "host's_largest_move_Å": "Al 3.58", "without_the_guest": "the glass relaxes to another state, at +0.30 eV on the searches' settings, and with only some of those moves to one at -0.16"}, "highest_saddle": {"neighbours_Å": "N 1.36, Ti 2.14, Ti 2.21, Ti 2.40", "charge_e": 0.21, "cell's_moment_μB": {"with_the_guest": 0.0, "glass_alone": 0.0}, "wavenumbers_per_cm": "135, 497, 1082", "partial_volume_Å³": 13.1, "estimated_change_at_a_relaxed_volume_eV": -0.06, "host's_largest_move_Å": "Ti 1.01", "without_the_guest": "the glass relaxes to another state, at -0.13 eV on the searches' settings"}, "total_energies_over_the_lowest_site's_on_the_searches'_settings_eV": {"an_even_sample_of_the_places": [["1 N, 4 Ti", 1.77], ["1 Al, 2 N, 5 Ti", 2.32], ["2 N, 2 Ti", 2.64], ["2 N, 3 Ti", 3.13], ["2 N, 2 Ti", 3.1], ["1 N, 2 Ti", 3.57], ["2 Al, 1 N, 3 Ti", 4.04], ["2 Al, 2 N, 3 Ti", 4.18], ["2 Al, 3 N, 2 Ti", 4.02], ["2 N, 4 Ti", 4.89]], "one_period_of_the_chain": [{"from": "1 N, 3 Ti", "site_eV": 3.73, "jump_Å": 1.5, "through": "1 N, 3 Ti", "converged_saddle_eV": 3.49}, {"from": "1 Al, 1 N, 5 Ti", "site_eV": 2.42, "jump_Å": 0.8, "through": "1 Al, 1 N, 5 Ti", "top_eV": 2.41}, {"from": "1 Al, 2 N, 5 Ti", "site_eV": 2.0, "jump_Å": 1.1, "through": "1 Al, 1 N, 4 Ti", "top_eV": 2.18}, {"from": "1 Al, 1 N, 3 Ti", "site_eV": 1.7, "jump_Å": 1.8, "through": "1 N, 4 Ti", "top_eV": 3.16}, {"from": "1 N, 5 Ti", "site_eV": 2.29, "jump_Å": 0.0, "saddle": "none on the potential"}, {"from": "1 N, 5 Ti", "site_eV": 2.41, "jump_Å": 0.5, "through": "1 N, 5 Ti"}, {"from": "2 N, 5 Ti", "site_eV": 2.67, "jump_Å": 1.2, "through": "1 N, 4 Ti", "top_eV": 3.29}, {"from": "2 N, 4 Ti", "site_eV": 2.55, "jump_Å": 1.7, "through": "1 N, 6 Ti", "rough_path's_top_eV": 2.64}, {"from": "1 Al, 1 N, 6 Ti", "site_eV": 1.59, "jump_Å": 0.7, "through": "1 Al, 2 N, 7 Ti", "top_eV": 2.11}, {"from": "2 N, 6 Ti", "site_eV": 1.9, "jump_Å": 0.9, "through": "2 N, 6 Ti", "top_eV": 2.29}, {"from": "2 N, 4 Ti", "site_eV": 2.38, "jump_Å": 1.6, "through": "2 N, 6 Ti", "rough_path's_top_eV": 2.31}, {"from": "1 Al, 1 N, 6 Ti", "site_eV": 2.34, "jump_Å": 0.0, "through": "1 Al, 1 N, 6 Ti", "top_eV": 2.33}, {"from": "1 Al, 1 N, 6 Ti", "site_eV": 2.24, "jump_Å": 0.8, "through": "1 Al, 1 N, 6 Ti", "top_eV": 2.38}, {"from": "1 Al, 4 Ti", "site_eV": 2.04, "jump_Å": 2.0, "through": "1 Al, 1 N, 4 Ti", "top_eV": 3.45}, {"from": "1 Al, 1 N, 3 Ti", "site_eV": 2.95, "jump_Å": 1.5, "through": "1 N, 5 Ti", "top_eV": 3.08}, {"from": "1 N, 5 Ti", "site_eV": 3.15, "jump_Å": 1.3, "through": "1 N, 5 Ti", "top_eV": 3.11}, {"from": "1 N, 5 Ti", "site_eV": 1.79, "jump_Å": 0.7, "through": "1 N, 5 Ti", "top_eV": 2.8}, {"from": "2 N, 5 Ti", "site_eV": 2.56, "jump_Å": 0.9, "through": "2 N, 4 Ti"}, {"from": "1 Al, 2 N, 4 Ti", "site_eV": 1.36, "jump_Å": 2.0, "through": "2 N, 3 Ti", "rough_path's_top_eV": 2.98}, {"from": "1 N, 5 Ti", "site_eV": 1.9, "jump_Å": 0.2, "through": "1 N, 4 Ti", "top_eV": 2.22}, {"from": "1 N, 4 Ti", "site_eV": 2.26, "jump_Å": 1.5, "through": "1 Al, 2 N, 5 Ti", "rough_path's_top_eV": 3.42}, {"from": "2 N, 3 Ti", "site_eV": 3.01, "jump_Å": 0.0, "through": "2 N, 3 Ti", "top_eV": 3.04}, {"from": "2 N, 3 Ti", "site_eV": 3.13, "jump_Å": 1.2, "through": "1 Al, 2 N, 4 Ti", "top_eV": 3.38}, {"from": "2 N, 4 Ti", "site_eV": 2.52, "jump_Å": 1.0, "through": "1 N, 4 Ti", "converged_saddle_eV": 3.21}]}}}, "cell 2": {"search": "On the potential, 220 starts, 100 shakes of the lower sites and 569 rough paths gave sites at 142 places over 1 Å apart, and 50 saddles. No saddles were found to join 7 of the paths that were refined, which count by their highest points. Of its 248 minima, 2 weren't used, as the glass there had made a move that, on the potential, also lowers it without the guest. In its further search for the lowest site, 1648 starts had the guest in a host atom's place, and that atom in a hole beside it.", "activation_energy_of_permeation_eV": {"r²SCAN": 3.0, "PBEsol": 2.95, "RPBE": 2.68}, "r²SCAN": {"lowest_site": {"neighbours_Å": "N 1.52, Al 2.17, Ti 2.28, Ti 2.45, Ti 2.56, Ti 2.57, Ti 2.67", "charge_e": -0.63, "cell's_moment_μB": {"with_the_guest": 1.48, "glass_alone": 2.05}, "wavenumbers_per_cm": "401, 553, 712", "partial_volume_Å³": 4.3, "estimated_change_at_a_relaxed_volume_eV": -0.01, "host's_largest_move_Å": "N 1.92", "without_the_guest": "the glass relaxes to another state, at -0.02 eV on the searches' settings"}, "highest_saddle": {"charge_e": 0.21, "cell's_moment_μB": {"with_the_guest": 1.36, "glass_alone": 2.05}, "wavenumbers_per_cm": "215, 729, 1128", "partial_volume_Å³": 13.6, "estimated_change_at_a_relaxed_volume_eV": -0.08, "host's_largest_move_Å": "Ti 0.54", "without_the_guest": "the glass relaxes back"}, "total_energies_over_the_lowest_site's_on_the_searches'_settings_eV": {"an_even_sample_of_the_places": [["3 N, 4 Ti", 0.61], ["1 N, 6 Ti", 1.52], ["1 Al, 2 N, 4 Ti", 2.13], ["2 N, 4 Ti", 1.77], ["2 Al, 2 N, 2 Ti", 2.34], ["3 N, 5 Ti", 2.05], ["2 N, 4 Ti", 2.68], ["1 N, 4 Ti", 2.91], ["1 Al, 2 N, 3 Ti", 2.78], ["1 Al, 2 N, 3 Ti", 3.47]], "one_period_of_the_chain": [{"from": "1 N, 5 Ti", "site_eV": 2.1, "jump_Å": 1.3, "through": "1 N, 4 Ti", "converged_saddle_eV": 2.87}, {"from": "2 N, 3 Ti", "site_eV": 2.39, "jump_Å": 1.6, "through": "1 N, 3 Ti", "top_eV": 2.86}, {"from": "2 N, 3 Ti", "site_eV": 1.56, "jump_Å": 0.8, "through": "1 Al, 2 N, 5 Ti", "top_eV": 1.8}, {"from": "1 Al, 3 N, 5 Ti", "site_eV": 1.68, "jump_Å": 0.3, "through": "1 Al, 3 N, 4 Ti", "top_eV": 1.96}, {"from": "1 Al, 3 N, 3 Ti", "site_eV": 1.67, "jump_Å": 1.4, "through": "2 N, 2 Ti", "top_eV": 2.75}, {"from": "2 Al, 3 N, 2 Ti", "site_eV": 1.98, "jump_Å": 0.1, "through": "2 Al, 3 N, 2 Ti", "top_eV": 1.92}, {"from": "2 Al, 3 N, 2 Ti", "site_eV": 1.85, "jump_Å": 1.1, "through": "1 Al, 2 N, 3 Ti", "top_eV": 2.46}, {"from": "2 Al, 3 N, 2 Ti", "site_eV": 1.83, "jump_Å": 0.3, "through": "2 Al, 3 N, 2 Ti", "top_eV": 1.95}, {"from": "1 Al, 3 N, 2 Ti", "site_eV": 1.63, "jump_Å": 0.5, "through": "1 Al, 2 N, 2 Ti", "top_eV": 1.61}, {"from": "2 N, 2 Ti", "site_eV": 1.46, "jump_Å": 0.9, "through": "2 N, 2 Ti", "top_eV": 1.62}, {"from": "3 N, 4 Ti", "site_eV": 1.36, "jump_Å": 1.3, "through": "2 N, 3 Ti", "top_eV": 2.19}, {"from": "3 N, 3 Ti", "site_eV": 1.3, "jump_Å": 0.9, "through": "1 Al, 2 N, 3 Ti", "top_eV": 1.46}, {"from": "1 Al, 2 N, 4 Ti", "site_eV": 1.07, "jump_Å": 0.9, "through": "1 Al, 2 N, 3 Ti", "top_eV": 2.16}, {"from": "1 Al, 3 N, 3 Ti", "site_eV": 1.75, "jump_Å": 0.4, "through": "1 Al, 2 N, 3 Ti", "top_eV": 1.96}, {"from": "1 Al, 2 N, 2 Ti", "site_eV": 1.93, "jump_Å": 2.3, "through": "1 Al, 2 N, 2 Ti", "rough_path's_top_eV": 2.59}, {"from": "1 Al, 2 N, 4 Ti", "site_eV": 2.0, "jump_Å": 0.7, "through": "1 Al, 2 N, 3 Ti", "top_eV": 2.07}, {"from": "1 Al, 3 N, 2 Ti", "site_eV": 1.89, "jump_Å": 1.6, "through": "1 Al, 2 N, 3 Ti", "top_eV": 2.38}, {"from": "1 Al, 2 N, 3 Ti", "site_eV": 2.14, "jump_Å": 0.6, "through": "1 Al, 1 N, 3 Ti", "top_eV": 2.22}, {"from": "2 Al, 1 N, 3 Ti", "site_eV": 1.43, "jump_Å": 1.4, "through": "1 Al, 2 N, 5 Ti", "top_eV": 1.96}, {"from": "1 N, 3 Ti", "site_eV": 1.25, "jump_Å": 0.2, "saddle": "none on the potential"}, {"from": "1 N, 4 Ti", "site_eV": 2.11, "jump_Å": 1.9, "through": "1 N, 3 Ti", "top_eV": 2.65}, {"from": "1 N, 6 Ti", "site_eV": 2.15, "jump_Å": 0.9, "through": "1 N, 6 Ti", "top_eV": 2.47}, {"from": "1 N, 5 Ti", "site_eV": 2.15, "jump_Å": 0.7, "through": "1 N, 6 Ti", "top_eV": 2.02}, {"from": "1 N, 5 Ti", "site_eV": 1.18, "jump_Å": 1.1, "through": "1 N, 5 Ti", "top_eV": 1.95}, {"from": "1 N, 5 Ti", "site_eV": 1.96, "jump_Å": 0.4, "through": "1 N, 6 Ti", "top_eV": 1.94}, {"from": "1 N, 5 Ti", "site_eV": 1.92, "jump_Å": 0.3, "through": "1 N, 5 Ti", "top_eV": 2.61}, {"from": "1 N, 5 Ti", "site_eV": 2.18, "jump_Å": 1.5, "through": "1 N, 4 Ti", "top_eV": 2.05}, {"from": "1 N, 5 Ti", "site_eV": 1.8, "jump_Å": 1.5, "through": "1 N, 5 Ti", "top_eV": 1.85}, {"from": "1 N, 4 Ti", "site_eV": 1.78, "jump_Å": 0.5, "through": "1 N, 5 Ti", "top_eV": 1.7}, {"from": "2 N, 5 Ti", "site_eV": 1.17, "jump_Å": 0.7, "through": "1 Al, 1 N, 4 Ti", "top_eV": 1.49}, {"from": "1 Al, 1 N, 3 Ti", "site_eV": 1.52, "jump_Å": 2.6, "through": "1 N, 2 Ti"}, {"from": "1 Al, 3 N, 4 Ti", "site_eV": 1.21, "jump_Å": 0.2, "through": "1 Al, 3 N, 4 Ti", "top_eV": 1.33}, {"from": "1 Al, 3 N, 4 Ti", "site_eV": 1.56, "jump_Å": 0.9, "through": "1 Al, 2 N, 5 Ti", "top_eV": 1.52}, {"from": "2 N, 5 Ti", "site_eV": 1.25, "jump_Å": 1.2, "through": "1 N, 5 Ti", "top_eV": 1.98}, {"from": "2 N, 6 Ti", "site_eV": 1.87, "jump_Å": 0.4, "through": "1 N, 5 Ti", "top_eV": 2.2}]}}}, "cell 3": {"search": "On the potential, 220 starts, 100 shakes of the lower sites and 687 rough paths gave sites at 157 places over 1 Å apart, and 52 saddles. No saddles were found to join 9 of the paths that were refined, which count by their highest points. Of its 262 minima, 2 weren't used, as the glass there had made a move that, on the potential, also lowers it without the guest. In its further search for the lowest site, 1585 starts had the guest in a host atom's place, and that atom in a hole beside it.", "activation_energy_of_permeation_eV": {"r²SCAN": 2.27, "PBEsol": 1.76, "RPBE": 2.21}, "r²SCAN": {"lowest_site": {"charge_e": -0.69, "cell's_moment_μB": {"with_the_guest": 1.38, "glass_alone": 1.63}, "wavenumbers_per_cm": "479, 626, 969", "partial_volume_Å³": 6.7, "estimated_change_at_a_relaxed_volume_eV": -0.02, "host's_largest_move_Å": "N 2.77", "without_the_guest": "the glass relaxes to another state, at +0.17 eV on the searches' settings"}, "highest_saddle": {"charge_e": 1.45, "cell's_moment_μB": {"with_the_guest": 2.46, "glass_alone": 1.63}, "wavenumbers_per_cm": "148i, 587, 1014", "partial_volume_Å³": 0.0, "estimated_change_at_a_relaxed_volume_eV": 0.0, "host's_largest_move_Å": "Ti 0.57", "without_the_guest": "the glass relaxes back"}, "total_energies_over_the_lowest_site's_on_the_searches'_settings_eV": {"an_even_sample_of_the_places": [["1 Al, 1 N, 4 Ti", 1.3], ["2 N, 4 Ti", 2.19], ["1 Al, 2 N, 2 Ti", 2.48], ["1 N, 4 Ti", 2.21], ["3 N, 3 Ti", 2.72], ["2 N, 5 Ti", 3.16], ["2 N, 4 Ti", 3.1], ["1 N, 1 Ti", 3.01], ["1 Al, 1 N, 5 Ti", 4.04], ["1 Al, 1 N, 3 Ti", 4.77]], "one_period_of_the_chain": [{"from": "3 N, 3 Ti", "site_eV": 0.56, "jump_Å": 1.6, "through": "2 N, 3 Ti"}, {"from": "2 N, 4 Ti", "site_eV": 2.68, "jump_Å": 1.6, "through": "1 N, 4 Ti", "top_eV": 2.91}, {"from": "1 Al, 1 N, 3 Ti", "site_eV": 2.09, "jump_Å": 1.7, "through": "1 Al, 1 N, 4 Ti", "top_eV": 2.39}, {"from": "1 Al, 2 N, 4 Ti", "site_eV": 1.08, "jump_Å": 0.0, "through": "1 Al, 2 N, 4 Ti", "top_eV": 1.73}, {"from": "1 Al, 2 N, 4 Ti", "site_eV": 0.87, "jump_Å": 2.3, "through": "1 Al, 1 N, 4 Ti", "top_eV": 2.46}, {"from": "2 N, 4 Ti", "site_eV": 1.9, "jump_Å": 1.6, "through": "1 Al, 2 N, 3 Ti", "top_eV": 2.68}, {"from": "1 Al, 2 N, 3 Ti", "site_eV": 2.55, "jump_Å": 1.1, "through": "1 Al, 1 N, 3 Ti", "top_eV": 2.64}, {"from": "1 N, 4 Ti", "site_eV": 1.07, "jump_Å": 0.2, "through": "1 N, 4 Ti", "top_eV": 1.42}, {"from": "1 N, 4 Ti", "site_eV": 1.31, "jump_Å": 0.6, "through": "1 Al, 1 N, 3 Ti", "top_eV": 1.88}, {"from": "1 Al, 3 Ti", "site_eV": 1.76, "jump_Å": 1.2, "through": "1 Al, 2 Ti", "top_eV": 1.8}, {"from": "2 Al, 3 Ti", "site_eV": 1.48, "jump_Å": 1.0, "through": "1 Al, 1 N, 3 Ti", "top_eV": 1.84}, {"from": "1 Al, 1 N, 3 Ti", "site_eV": 1.39, "jump_Å": 3.5, "through": "1 Al, 1 N, 3 Ti", "rough_path's_top_eV": 2.91}, {"from": "1 Al, 2 N, 3 Ti", "site_eV": 0.99, "jump_Å": 0.0, "through": "1 Al, 2 N, 3 Ti", "top_eV": 1.06}, {"from": "1 Al, 2 N, 3 Ti", "site_eV": 1.06, "jump_Å": 1.1, "through": "2 N, 2 Ti", "top_eV": 1.12}]}}}}, "doubts": ["Some of these results are doubtful; see the notes after them."], "notes_on_the_results": {"doubts": ["In cell 1, some or all of the glass's moves at the lowest site lead, without the guest, to a state 0.13 eV lower in r²SCAN. That energy counts from the lower glass, and the values that rest on it are unsure by as much.", "In cell 1, some or all of the glass's moves at the highest saddle lead, without the guest, to a state 0.14 eV lower in r²SCAN. That energy counts from the lower glass, and the values that rest on it are unsure by as much.", "In cell 1, at the lowest site one of the host's Al atoms has moved 3.6 Å, to another place. The search can miss lower sites of that sort, and the way to this one wasn't calculated.", "In cell 2, at the lowest site one of the host's N atoms has moved 1.9 Å, to another place. The search can miss lower sites of that sort, and the way to this one wasn't calculated.", "In cell 3, the guest at another site set off a fall of the glass's own, of 1.89 eV in r²SCAN on the searches' settings, so this cell isn't fully settled. Counted from that lower glass, the site was less deep. That glass's own saddles weren't calculated, so the activation energies are unsure by about as much as the fall.", "In cell 3, at the lowest site one of the host's N atoms has moved 2.8 Å, to another place. The search can miss lower sites of that sort, and the way to this one wasn't calculated."]}, "run_times": ["r²SCAN relaxation of the glass alone, in VASP, 3 runs (120 atoms): 583 to 7,704 s each on 16 vCPUs (AMD EPYC, Intel Xeon).", "a map of the guest's sites and hops on the learned potential PET-MAD-S 1.6, 3 runs (121 atoms): 4,211 to 7,659 s each on 32 vCPUs (AMD EPYC, Intel Xeon).", "r²SCAN single points, relaxations and vibrations at the guest's sites, in VASP, 7 runs (121 atoms): 844 to 4,043 s each on 32 vCPUs (AMD EPYC, Intel Xeon).", "final r²SCAN single point without spin, in VASP, 15 runs (120 to 121 atoms): 762 to 1,393 s each on 32 vCPUs (AMD EPYC, Intel Xeon).", "final r²SCAN single point with spin, in VASP, 10 runs (120 to 121 atoms): 1,836 to 5,858 s each on 32 vCPUs (AMD EPYC, Intel Xeon).", "r²SCAN single points with and without spin, in VASP, 12 runs (120 to 121 atoms): 563 to 1,169 s each on 16 vCPUs (AMD EPYC, Intel Xeon).", "final PBEsol single point without spin, in VASP, 15 runs (120 to 121 atoms): 254 to 503 s each on 32 vCPUs (AMD EPYC, Intel Xeon).", "final RPBE single point without spin, in VASP, 15 runs (120 to 121 atoms): 294 to 805 s each on 32 vCPUs (AMD EPYC, Intel Xeon).", "r²SCAN relaxation of the glass with its guest taken out, in VASP, 31 runs (120 atoms): 636 to 2,362 s each on 16 vCPUs (AMD EPYC, Intel Xeon).", "r²SCAN single points, saddles and vibrations along the guest's chains of hops, in VASP, 3 runs (121 atoms): 5,434 to 16,433 s each on 32 vCPUs (AMD EPYC, Intel Xeon).", "the guest in the host's atoms' places, on the learned potential PET-MAD-S 1.6, 3 runs (121 atoms): 2,564 to 3,277 s each on 32 vCPUs (Intel Xeon).", "r²SCAN single points of the guest's gas or crystal, in VASP (12 atoms): 258 s on 16 vCPUs (AMD EPYC).", "PBEsol single points of the guest's gas or crystal, in VASP (12 atoms): 180 s on 16 vCPUs (AMD EPYC).", "RPBE single points of the guest's gas or crystal, in VASP (12 atoms): 163 s on 16 vCPUs (AMD EPYC)."]}